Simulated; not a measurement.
{"formula": "Mg3Ga2S6", "space_group": "R3", "property": "elastic stiffness", "method": {"name": "r²SCAN, from the stresses under strains of about 1% with the atoms relaxed, at 0 K", "program": "dft", "known_error": "In our tests of r²SCAN on semiconductors and insulators without moments, the bulk modulus was typically 6% from the measured one (167 crystals), and the shear modulus 4%, mostly too high (57)."}, "notes": ["The constants are the independent ones, in Voigt's notation, with x along a and y in the plane of a and b.", "The first three moduli are a polycrystal's, as Hill's means of Reuss's and Voigt's bounds, and they give the sound speeds and the Debye temperature. The hydrostatic bulk modulus is a single crystal's, in the limit of zero pressure. The minimum conductivity is Cahill's estimate of what vibrations alone would carry in the same solid fully disordered, at high temperature, and isn't the crystal's.", "An elastically stable crystal can still have unstable vibrations.", "The remaining notes are on the crystal's structure and ground state.", "The gap in r²SCAN is typically 20 to 30% too narrow, by our tests."], "values": {"bulk_modulus_GPa": 42.3, "shear_modulus_GPa": 20.5, "young_modulus_GPa": 53.0, "poisson_ratio": 0.29, "elastically_stable": true, "elastic_constants_GPa": {"C11": 66.9, "C12": 28.3, "C13": 26.8, "C33": 85.5, "C44": 19.3, "C14": -0.2, "C15": 0.4}, "density_g_per_cm3": 2.64, "hydrostatic_bulk_modulus_GPa": 42.1, "bulk_modulus_bounds_GPa": [42.1, 42.6], "shear_modulus_bounds_GPa": [20.3, 20.7], "universal_anisotropy_index": 0.11, "bulk_over_shear_modulus": 2.06, "young_moduli_along_x_y_z_GPa": [51.7, 51.7, 70.4], "linear_compressibilities_along_x_y_z_per_TPa": [8.76, 8.76, 6.21], "longitudinal_sound_speed_km_per_s": 5.13, "transverse_sound_speed_km_per_s": 2.79, "mean_sound_speed_km_per_s": 3.11, "debye_temperature_K": 325, "minimum_lattice_thermal_conductivity_W_per_m_K": 0.73}, "structure": {"cell": {"a": 6.847, "c": 18.776}, "sites": [["Mg", "9b", 0.0048, 0.3163, 0], ["Ga", "3a", 0, 0, 0.1697], ["Ga", "3a", 0, 0, 0.5062], ["S", "3a", 0, 0, 0.2916], ["S", "3a", 0, 0, 0.6289], ["S", "3a", 0, 0, 0.9505], ["S", "9b", 0.0366, 0.3352, 0.1314]], "relaxed_in": "r²SCAN", "starting_structure": "a calculated one, made by putting other elements into a structure from the Materials Project or the Crystallography Open Database and relaxing it with the learned potential PET-OMat"}, "ground_state": {"method": "r²SCAN", "program": "dft", "energy_above_hull_meV_per_atom": 54, "magnetic_order": "none"}, "run_times": {"this_property": ["r²SCAN relaxation in a fixed cell for the elastic constants, 5 runs (11 atoms, 98 k-points): from 9 s (3 steps) to 30 s (5 steps) on 16 vCPUs (AMD EPYC), summing to 1.8 min."]}}